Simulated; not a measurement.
{"formula": "Dy(NO3)3", "space_group": "P2_1/c", "property": "effective masses", "method": {"name": "r²SCAN+rVV10 without spin–orbit coupling or phonons, as the bare bands' conductivity masses, averaged over each edge's carriers at 300 K", "program": "Our DFT code and BoltzTraP2 26.3.1"}, "notes": ["The layers lie in the bc plane.", "A carrier's mass is the harmonic mean over directions.", "The distance to the next band is the least at one k-point, among the states within 0.1 eV of the edge.", "A density-of-states mass gives the effective density of states at 300 K, and can lie under the conductivity mass where a band isn't parabolic.", "Real 4f levels, which are left out, can lie within the gap, and then take the place of a band edge.", "The remaining notes are on the crystal's structure and ground state.", "Dy is calculated as trivalent, with its 4f electrons held in the core, so their moment and levels are left out. Its PAW file is pslibrary's, regenerated with an added f projector that was set by agreement with VASP.", "The gap in r²SCAN+rVV10 is usually too narrow, but the 4f levels that are left out, above all Pr's and Tb's, can really lie inside a wide gap, and make the real one narrower still."], "caution": "Some of these results are doubtful; see the notes after them.", "values": {"electron_mass_mₑ": 3.9, "electron_masses_by_direction_mₑ": {"along b": 2.5, "at 2° from c": 3.3, "at 2° from the normal to the bc plane": 15}, "electron_mass_within_layers_mₑ": 2.8, "electron_density_of_states_mass_mₑ": 3.5, "effective_density_of_conduction_states_at_300_K_per_cm3": 1.6e+20, "conduction_bottom_at": "Γ", "distance_to_the_next_conduction_band_eV": 0.06, "hole_mass_mₑ": 13, "hole_masses_by_direction_mₑ": {"along c": 8.1, "along b": 12, "normal to the bc plane": 35}, "hole_mass_within_layers_mₑ": 9.8, "hole_density_of_states_mass_mₑ": 11, "effective_density_of_valence_states_at_300_K_per_cm3": 9e+20, "valence_top_at": "Γ", "distance_to_the_next_valence_band_eV": 0.0}, "structure": {"cell": {"a": 10.854, "b": 6.087, "c": 9.54, "beta": 93.05}, "sites": [["Dy", "4e", 0.2377, 0.1786, 0.2109], ["N", "4e", 0.0079, 0.1115, 0.6721], ["N", "4e", 0.2891, 0.7297, 0.1947], ["N", "4e", 0.3842, 0.2147, 0.9691], ["O", "4e", 0.0477, 0.2629, 0.0808], ["O", "4e", 0.0787, 0.0691, 0.7778], ["O", "4e", 0.0973, 0.5337, 0.8417], ["O", "4e", 0.2218, 0.6777, 0.601], ["O", "4e", 0.2651, 0.231, 0.9561], ["O", "4e", 0.3143, 0.5314, 0.1868], ["O", "4e", 0.3319, 0.6571, 0.7951], ["O", "4e", 0.4286, 0.1543, 0.0851], ["O", "4e", 0.4436, 0.2391, 0.3678]], "relaxed_in": "r²SCAN+rVV10", "starting_structure": "a calculated one from the Materials Project"}, "ground_state": {"method": "r²SCAN+rVV10", "program": "our DFT code", "energy_above_hull_meV_per_atom": 0, "magnetic_order_without_4f_moments": "none"}, "notes_on_the_results": {"on_the_method": {"known_error": "We have no test on bands as narrow as its electrons' and holes', whose masses depend strongly on the functional, and whose real carriers often hop as small polarons."}}, "run_times": {"this_property": ["Our DFT code, r²SCAN+rVV10 single point with band energies, 5 runs (52 atoms, 18 k-points): from 20 s (bands at 30 k-points) to 82 s (bands at 320 k-points) on 16 vCPUs (AMD EPYC), summing to 4.1 min.", "BoltzTraP2, band interpolation and Boltzmann transport (52 atoms, 15 bands, 265 irreducible k-points): 4 s on 4 vCPUs (AMD EPYC).", "Together these used 65 vCPU-minutes."]}}